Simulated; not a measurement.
{"formula": "MnZrS4", "space_group": "P2/m", "property": "electric field gradients and quadrupole couplings", "method": {"name": "r²SCAN+rVV10", "program": "dft", "known_error": "In our tests on 74 crystals, none a known magnet or with a U, 83 quadrupole couplings lay typically 10% from the measured ones, but small ones can be far off, and in four salts with nearly degenerate d orbitals Fe's Mössbauer splittings were mostly 1.6 to 3 times too large."}, "notes": ["The gradients are for atoms at rest. Vzz is the tensor's principal value of largest size. A coupling is the size of eQVzz/h, for the isotope's tabulated quadrupole moment Q (Stone, IAEA, INDC(NDS)-0833, 2021). A site's number counts its element's sites in the structure's order.", "The gradients are those of the magnetic state, whose order, uneven filling of the orbitals or slight distortion can give a site a gradient or an asymmetry that the structure's symmetry forbids. Where it makes a site's atoms differ, the largest is given. An NQR line leaves out the hyperfine field of that order, which would split it.", "The remaining notes are on the crystal's structure and ground state.", "Without a U, the gap in r²SCAN+rVV10 of a compound with moments on an open d shell can be several times too narrow.", "r²SCAN+rVV10 can choose the wrong magnetic order, or give one to a crystal that really has none."], "values": {"sites": {"Mn": {"Vzz_1e21_V_per_m2": 1.62, "asymmetry": 0.77, "Vzz_axis": "at 52° to its shortest bond (to S)", "isotope": "55Mn", "quadrupole_coupling_size_MHz": 12.9, "highest_NQR_line_MHz": 3.55}, "Zr": {"Vzz_1e21_V_per_m2": -2.38, "asymmetry": 0.29, "isotope": "91Zr", "quadrupole_coupling_size_MHz": 10.1, "highest_NQR_line_MHz": 2.98}, "S1": {"Vzz_1e21_V_per_m2": 8.95, "asymmetry": 0.14, "isotope": "33S", "quadrupole_coupling_size_MHz": 15.0, "highest_NQR_line_MHz": 7.54}, "S2": {"Vzz_1e21_V_per_m2": -10.0, "asymmetry": 0.24, "isotope": "33S", "quadrupole_coupling_size_MHz": 16.8, "highest_NQR_line_MHz": 8.47}}}, "structure": {"cell": {"a": 6.035, "b": 3.533, "c": 5.752, "beta": 89.4}, "sites": [["Mn", "1a", 0, 0, 0], ["Zr", "1e", 0.5, 0.5, 0], ["S", "2m", 0.312, 0, 0.2514], ["S", "2n", 0.1443, 0.5, 0.765]], "relaxed_in": "r²SCAN+rVV10", "starting_structure": "a calculated one from the Alexandria database"}, "ground_state": {"method": "r²SCAN+rVV10", "program": "dft", "energy_above_hull_meV_per_atom": 106, "magnetic_order": "antiferromagnetic"}, "notes_on_the_results": {"notes": ["By Löwdin's projections, Mn's d orbitals hold 5.39 electrons, and dxy + dx²−y² − (dxz + dyz)/2 − dz² is 0.00, with z along the axis of Vzz. These counts move charge from anions to cations, so they compare only between sites with like neighbours, and to about 0.03 electron. A positive imbalance makes Vzz more positive, but uneven p orbitals, which aren't counted, often outweigh it."]}, "run_times": {"this_property": ["r²SCAN+rVV10 single point with electric field gradients (12 atoms, 160 k-points, spin-polarised): 11 s on 16 vCPUs (AMD EPYC).", "r²SCAN+rVV10 single point (12 atoms, 160 k-points, spin-polarised): 11 s on 16 vCPUs (AMD EPYC).", "Together these used 5.9 vCPU-minutes."]}}